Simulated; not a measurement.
{"formula": "RbLiSeO4", "space_group": "P6_3", "property": "effective masses", "method": {"name": "r²SCAN without spin–orbit coupling or phonons, as the bare bands' conductivity masses, averaged over each edge's carriers at 300 K", "program": "The DFT code and BoltzTraP2 26.3.1", "known_error": "We have no test on bands as narrow as its holes', whose masses depend strongly on the functional, and whose real carriers often hop as small polarons, while in our tests the electrons' masses of 12 semiconductors were 8% off HSE06's."}, "notes": ["A carrier's mass is the harmonic mean over directions.", "The distance to the next band is the least at one k-point, among the states within 0.1 eV of the edge.", "Coordinates of k are in the reciprocal axes of the conventional cell.", "The remaining notes are on the crystal's structure and ground state.", "The gap in r²SCAN is typically 20 to 30% too narrow, by our tests."], "values": {"electron_mass_mₑ": 0.65, "electron_masses_by_direction_mₑ": {"in the ab plane": 0.65, "along c": 0.66}, "electron_density_of_states_mass_mₑ": 0.64, "effective_density_of_conduction_states_at_300_K_per_cm3": 1.3e+19, "conduction_bottom_at": "Γ", "distance_to_the_next_conduction_band_eV": 0.93, "hole_mass_mₑ": 7.3, "hole_masses_by_direction_mₑ": {"in the ab plane": 23, "along c": 3.1}, "hole_density_of_states_mass_mₑ": 12, "effective_density_of_valence_states_at_300_K_per_cm3": 1.1e+21, "valence_top_at": "near k = (0, 0, 0.33)", "distance_to_the_next_valence_band_eV": 0.0}, "structure": {"cell": {"a": 5.376, "c": 9.244}, "sites": [["Rb", "2a", 0, 0, 0], ["Li", "2b", "1/3", "2/3", 0.1824], ["Se", "2b", "1/3", "2/3", 0.7949], ["O", "2b", "1/3", "2/3", 0.9727], ["O", "6c", 0.0366, 0.384, 0.7382]], "relaxed_in": "r²SCAN", "starting_structure": "a calculated one from the Open Quantum Materials Database"}, "ground_state": {"method": "r²SCAN", "program": "dft", "energy_above_hull_meV_per_atom": 0, "magnetic_order": "none"}, "run_times": {"this_property": ["r²SCAN single point with band energies, 2 runs (14 atoms, 75 k-points): 13 s (bands at 1 k-point) and 28 s (bands at 36 k-points) on 4 vCPUs (Intel Xeon).", "r²SCAN single point with band energies, 4 runs (14 atoms, 75 k-points): from 13 s (bands at 219 k-points) to 29 s (bands at 320 k-points) on 16 vCPUs (Intel Xeon), summing to 83 s.", "BoltzTraP2, band interpolation and Boltzmann transport (14 atoms, 7 bands, 447 irreducible k-points): 9 s on 4 vCPUs (AMD EPYC).", "Together these used 25 vCPU-minutes."]}}